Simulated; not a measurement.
{"formula": "PdTi3Se6", "space_group": "R-3", "property": "plasma frequency and Fermi velocity", "method": {"name": "r²SCAN", "program": "The DFT code and BoltzTraP2 26.3.1", "known_error": "In our tests on 28 metals, its plasma frequencies missed the measured ones by 13% in the median and were mostly too high, most of all in the magnets Fe and FeSn, at 1.7 and 2.6 times the measured."}, "notes": ["BoltzTraP2 interpolated the bands from 455 irreducible k-points. The sums over the Fermi surface are at 300 K, without spin–orbit coupling. The plasma frequency is Drude's, unscreened. All electrons are taken to have one mean free path λ, which isn't calculated. Correlations that make electrons heavier are left out."], "values": {"plasma_frequency_eV": 1.92, "rms_fermi_velocity_1e5_m_per_s": 3.11, "resistivity_times_mean_free_path_1e-16_ohm_m2": 44.3, "lowest_plasma_frequency_eV": 1.89, "highest_plasma_frequency_eV": 1.94, "resistivity_times_mean_free_path_along_best_axis_1e-16_ohm_m2": 41.4, "resistivity_times_mean_free_path_along_worst_axis_1e-16_ohm_m2": 45.9}, "structure": {"cell": {"a": 6.213, "c": 18.597}, "sites": [["Pd", "3a", 0, 0, 0], ["Ti", "3b", 0, 0, 0.5], ["Ti", "6c", 0, 0, 0.1655], ["Se", "18f", 0.0007, 0.3397, 0.915]], "relaxed_in": "r²SCAN", "starting_structure": "a calculated one from the Open Quantum Materials Database"}, "ground_state": {"method": "r²SCAN", "program": "dft", "energy_above_hull_meV_per_atom": 9, "magnetic_order": "none"}, "notes_on_the_results": {"notes": ["The plasma frequency is 1.94 eV in the ab plane and 1.89 along c, with a root mean square of 1.92. On their own k-mesh, these sums have 0.30 states per eV and atom at the Fermi level.", "The resistivity times λ is 45.9 × 10⁻¹⁶ Ω m² in the ab plane and 41.4 along c, with a harmonic mean of 44.3."]}, "run_times": {"this_property": ["r²SCAN single point with band energies, 5 runs (10 atoms, 245 k-points): from 8 s (bands at 74 k-points) to 22 s (bands at 320 k-points) on 16 vCPUs (AMD EPYC), summing to 85 s.", "BoltzTraP2, band interpolation and Boltzmann transport, 3 runs (10 atoms, 5 bands): from 4 s (74 irreducible k-points) to 5 s (455 irreducible k-points) on 4 vCPUs (AMD EPYC), summing to 13 s.", "Together these used 24 vCPU-minutes."]}}